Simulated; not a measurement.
{"formula": "Cd2SnSiAs4", "space_group": "I-4", "property": "point defect", "of": {"defect": "Si on Sn's site"}, "method": {"name": "HSE06 supercell at one k-point, with the atoms held where r²SCAN+rVV10 left them after a search in PBEsol, and corrected for its size", "program": "VASP 6.6.1, with our DFT code for the band gap and the permittivities, and pydefect 0.10.1 for the correction", "known_error": "This sort of defect wasn't checked systematically, but donors' levels deeper than 0.1 eV were 0.3 eV from measured ones on average, and anion vacancies' 0.5 eV."}, "notes": ["Charges from +2 to −2 were calculated, in a supercell of 48 atoms whose images lie 11.1 Å apart. There, at one mean-value k-point, away from Γ, VASP relaxed 15 defect structures with PBEsol, and then, with r²SCAN+rVV10, the best at each charge that the defect held. A relaxation stops, often at its first step in the second functional, once it is predicted to gain under 4 meV more in the first or 8 meV in the second, and that gain is counted. One that runs out of steps may have up to 50 meV left. The size correction (after Kumagai and Oba) uses a static permittivity of 15.1 to 15.3 by axis.", "An electron that might trap itself beside it wasn't sought. Only the nearest neighbours are listed, so longer bonds may be left out."], "caution": "The crystal's structure or ground state is in some doubt; see the notes after the results.", "values": {"host_band_gap_eV": 0.91, "stable_charges": [0], "transition_levels": []}, "structure": {"cell": {"a": 6, "c": 11.447}, "sites": [["Cd", "2a", 0, 0, 0], ["Cd", "2c", 0, 0.5, 0.25], ["Sn", "2b", 0, 0, 0.5], ["Si", "2d", 0, 0.5, 0.75], ["As", "8g", 0.2279, 0.2697, 0.6333]], "relaxed_in": "r²SCAN+rVV10", "starting_structure": "a calculated one, made by putting other elements into a structure from the Materials Project or the Crystallography Open Database and relaxing it with the learned potential PET-OMat"}, "ground_state": {"method": "r²SCAN+rVV10", "program": "our DFT code", "energy_above_hull_meV_per_atom": 2, "magnetic_order": "none"}, "notes_on_the_results": {"notes": ["VASP then ran HSE06 on one of the defect's structures and on the perfect cell, with the atoms held. Those are the states that were stable in r²SCAN or might become so, and the hybrid hasn't tested any other charge. The valence-band top is the perfect cell's highest level, moved by r²SCAN's step from its k-point to the true top, and the gap of 0.9 eV is HSE06's by our DFT code. These values leave out spin–orbit coupling, which narrows the ground state's gap by 0.07 eV.", "The defect is neutral at every Fermi level, with no level found in the gap. No positive state was found to be stable in the gap. No negative state was found to be stable in the gap.", "Counting from the valence-band top, the study from r²SCAN+rVV10's energies, in the same gap, has no level in the gap.", "At a charge of 0, it has 4 As at 2.39 Å, where Sn had 4 As at 2.61 Å.", "The remaining notes are on the crystal's structure and ground state.", "At its size, the gap in r²SCAN+rVV10 is typically 20 to 40% too narrow, by our tests, and can be under half the real one."]}, "run_times": {"this_property": ["Our DFT code, r²SCAN single point, 2 runs (8 atoms): 10 s (4×4×4 k-mesh) and 17 s (200 k-points) on 4 vCPUs (AMD EPYC).", "Our DFT code, r²SCAN single point with band energies, 3 runs (8 atoms, 5×5×5 k-mesh): from 9 s (bands at 4 k-points) to 34 s (bands at 97 k-points) on 4 vCPUs (AMD EPYC), summing to 54 s.", "Our DFT code, HSE06 single point with band energies (8 atoms, 75 k-points, bands at 3 k-points): 76 s on 16 vCPUs (AMD EPYC).", "Our DFT code, r²SCAN DFPT Γ-point phonons, permittivity and Born charges with their ground state (8 atoms, 200 k-points, further k-points of its own for the field's response): 2.5 min on 16 vCPUs (AMD EPYC).", "pydefect, finite-size charge corrections, 15 runs: 2 to 4 s each on 4 vCPUs (AMD EPYC), summing to 35 s.", "Its runs, timed or not, include those on the perfect crystal, and the semilocal search for the defect's structures."]}}